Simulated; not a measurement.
{"formula": "EuPtBr6", "space_group": "C2/c", "property": "magnetic ground state among collinear orders", "method": {"name": "r²SCAN+rVV10", "program": "dft", "known_error": "On compounds whose moments are Eu's in our tests, it told rightly whether a magnet has a net moment or is an antiferromagnet in 40 of 65, gave a net moment to 25 of the 51 antiferromagnets, and gave moments to all 6 that have no magnetic order. Its competing phases and elements may have used any of our builds. Put on one zero, their energies agreed within 0.13 meV per atom in nine of ten, but about one magnetic run in fifty ended in another state."}, "notes": ["The moments are spins alone, and a site's is that within a sphere whose radius is about 0.4 of its atom's shortest bond.", "The values with spin–orbit coupling rest on a further run, with no atom moved and the spins started along c. All the others leave it out.", "r²SCAN can make the volume of a compound of divalent Eu 5% too small.", "Going by its formulas, the lowest mixture of competing phases holds more trivalent Eu than the crystal does. r²SCAN binds that ion too weakly, and so puts the crystal too low against that mixture, by up to about 40 meV per atom."], "caution": "Some of these results are doubtful; see the notes after them.", "values": {"magnetic_order": "ferromagnetic", "kind_of_order_is_decided_in_this_method": false, "net_moment_μB_per_formula_unit": 6.98, "magnetisation_T": 0.36, "site_moments_μB": {"Eu": 6.77, "Pt": 0.08}, "spin_polarisation_at_fermi_level_percent": null, "with_spin_orbit": {"sizes_of_spin_moments_μB": {"Eu": 6.74}, "net_spin_moment_μB_per_formula_unit": 6.9}, "without_it_on_the_same_k_points": {"sizes_of_spin_moments_μB": {"Eu": 6.77}, "net_spin_moment_μB_per_formula_unit": 6.94}, "list_of_orders": [{"order": "parallel spins", "energy_meV_per_magnetic_atom": 0}, {"order": "spins opposed in none of the Eu–Eu pairs at 5.39 Å and half at 6.56 Å", "energy_meV_per_magnetic_atom": 0.1}, {"order": "spins opposed in half of the Eu–Eu pairs at 5.39 Å and none at 6.56 Å", "energy_meV_per_magnetic_atom": 0.5}, {"order": "spins opposed in none of the Eu–Eu pairs at 5.39 Å and all at 6.56 Å", "energy_meV_per_magnetic_atom": 0.6}]}, "structure": {"cell": {"a": 9.853, "b": 8.664, "c": 10.705, "beta": 86.2}, "sites": [["Eu", "4e", 0, 0.0389, 0.25], ["Pt", "4c", 0.25, 0.25, 0], ["Br", "8f", 0.0176, 0.3234, 0.0819], ["Br", "8f", 0.184, 0.2737, 0.7797], ["Br", "8f", 0.1817, 0.0273, 0.5018]], "relaxed_in": "r²SCAN+rVV10", "starting_structure": "a guess, made by putting other elements into another crystal's structure, and relaxing or resizing it with learned potentials"}, "ground_state": {"method": "r²SCAN+rVV10", "program": "dft", "energy_above_hull_meV_per_atom": 0}, "notes_on_the_results": {"notes": ["By their coarse meshes of k-points, the list's energies can be several meV off.", "The crystal's relaxation moved far from the starting structure.", "The magnetic order is undecided, since the lowest states are too close to rank with confidence. One of them has opposed spins and no net moment, and the values are for another. The pairs that Br bridges at over 140° are Eu–Br–Eu at 6.56 Å (150°).", "This is the lowest state found from 14 collinear starts. The list's distances and energies, per Eu, are from rougher runs with fewer k-points, on the structure relaxed from parallel spins. With the full k-points, and relaxed only where that promised a gain, the best other state lies 0.5 meV per Eu higher. The list leaves out further states, from +0.6 up.", "r²SCAN puts europium's filled 4f states too high, which often closes a gap, and then makes its magnetic order and spin polarisation unreliable. In that functional the crystal's electrons nearly fill whole bands, so the real one may well be a semiconductor.", "r²SCAN+rVV10 can choose the wrong magnetic order in a metal.", "No value is given for the spin polarisation at the Fermi level, since the states vary too steeply with energy there for an average to describe them."]}}